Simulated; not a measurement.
{"formula": "CsPr(SO4)2", "space_group": "Pnna", "property": "phonon spectrum", "method": {"name": "harmonic phonons by finite displacements in r²SCAN", "program": "Our DFT code for the forces and phonopy 4.13 for the interpolation, with our own scripts for the force constants and sums", "known_error": "In our tests of r²SCAN on insulators without moments, the highest optical frequency at Γ, without any longitudinal shift, was typically 1.3% from the measured one (91 crystals) and the entropy at 298 K 1.2% (62), with nine in ten within about 6 and 4%, but one soft polar mode was 30% too low."}, "notes": ["The force constants are from frozen waves at 8 distinct wavevectors, on a superlattice that is at least 10 Å across.", "The LO–TO splitting is from Born charges and ε∞ found by perturbation theory in our DFT code with r²SCAN.", "The optical frequencies at Γ are without the shift of the longitudinal modes.", "The sums over the modes are given whether or not the crystal survives to each temperature, and leave out anharmonicity and thermal expansion.", "The sums also lack the part of the 4f electrons that are held in the core.", "An instability between the calculated wavevectors could be missed, as could a weak one to a uniform strain.", "The Debye temperature is that of a Debye spectrum with the same mean frequency, and can lie far from the usual one, which rests on the sound waves.", "The dispersion's lines are in the reciprocal axes of the conventional cell, and run from Γ up to the wave that doubles the primitive cell. A point with * is interpolated, which is least sure for the lowest branches, and can make a real mode imaginary. At ζ = 0 the longitudinal modes have their shift for that direction. Only the lowest and the highest modes are listed, and … stands for the rest.", "Wavevectors q are in the reciprocal axes of the conventional cell.", "Our tests of these vibrations against measurement had no crystal with a partly filled 4f shell in the core.", "The remaining notes are on the crystal's structure and ground state.", "Pr is calculated as trivalent, with its 4f electrons held in the core, so their moment and levels are left out. Its PAW file is pslibrary's, regenerated with an added f projector that was set by agreement with VASP.", "Pr's filled 4f level can really lie above the anions' bands, and narrow the gap greatly.", "The gap in r²SCAN is usually too narrow, unless a real 4f level lies inside it."], "values": {"has_imaginary_modes": false, "highest_frequency_cm-1": 1211, "optical_frequencies_at_gamma_cm-1": [29, 35, 35, 36, 51, 54, 54, 54, 54, 61, 65, 65, 66, 67, 69, 75, 76, 77, 78, 80, 82, 82, 85, 121, 125, 133, 139, 143, 145, 147, 147, 148, 148, 152, 154, 168, 168, 170, 171, 171, 171, 172, 174, 183, 183, 187, 188, 189, 194, 196, 201, 202, 202, 204, 205, 205, 207, 208, 210, 213, 215, 217, 218, 224, 225, 228, 232, 235, 238, 439, 439, 440, 442, 446, 446, 448, 450, 467, 469, 471, 471, 477, 478, 492, 495, 588, 589, 594, 595, 597, 597, 598, 599, 602, 602, 605, 609, 614, 614, 615, 617, 637, 639, 643, 644, 649, 655, 655, 655, 983, 983, 983, 983, 983, 983, 986, 986, 1084, 1086, 1090, 1091, 1091, 1097, 1097, 1099, 1100, 1101, 1105, 1106, 1107, 1108, 1114, 1114, 1115, 1117, 1119, 1127, 1140, 1153, 1177, 1198], "highest_longitudinal_frequency_at_gamma_cm-1": 1211, "frequencies_at_zone_boundary_cm-1": {"q = (0, 1/2, 0)": [22, 22, 22, 22, 32, 32, 34, 34, 54, 54, 60, 60, 60, 60, 62, 62, 71, 71, 76, 76, 81, 81, 82, 82, 88, 88, 123, 123, 136, 136, 144, 144, 147, 147, 148, 148, 153, 153, 168, 168, 170, 170, 172, 172, 173, 173, 183, 183, 188, 188, 195, 195, 202, 202, 203, 203, 205, 205, 208, 208, 210, 210, 215, 215, 218, 218, 225, 225, 230, 230, 237, 237, 439, 439, 441, 441, 446, 446, 449, 449, 468, 468, 471, 471, 478, 478, 494, 494, 588, 588, 595, 595, 598, 598, 599, 599, 602, 602, 607, 607, 614, 614, 616, 616, 639, 639, 647, 647, 654, 654, 655, 655, 983, 983, 983, 983, 983, 983, 986, 986, 1086, 1086, 1090, 1090, 1096, 1096, 1097, 1097, 1105, 1105, 1107, 1107, 1107, 1107, 1114, 1114, 1116, 1116, 1132, 1132, 1153, 1153, 1189, 1189], "q = (1/2, 1/2, 0)": [32, 32, 32, 32, 46, 46, 46, 46, 52, 52, 52, 52, 62, 62, 62, 62, 67, 67, 67, 67, 76, 76, 76, 76, 110, 110, 110, 110, 144, 144, 144, 144, 153, 153, 153, 153, 163, 163, 163, 163, 166, 166, 166, 166, 180, 180, 180, 180, 196, 196, 196, 196, 198, 198, 198, 198, 203, 203, 203, 203, 213, 213, 213, 213, 222, 222, 222, 222, 244, 244, 244, 244, 443, 443, 443, 443, 446, 446, 446, 446, 469, 469, 469, 469, 487, 487, 487, 487, 591, 591, 591, 591, 600, 600, 600, 600, 605, 605, 605, 605, 615, 615, 615, 615, 643, 643, 643, 643, 651, 651, 651, 651, 983, 983, 983, 983, 984, 984, 984, 984, 1088, 1088, 1088, 1088, 1095, 1095, 1095, 1095, 1106, 1106, 1106, 1106, 1115, 1115, 1115, 1115, 1130, 1130, 1130, 1130, 1178, 1178, 1178, 1178], "q = (1/2, 0, 0)": [33, 33, 39, 39, 40, 40, 42, 42, 51, 51, 54, 54, 59, 59, 62, 62, 68, 68, 72, 72, 73, 73, 76, 76, 108, 108, 112, 112, 143, 143, 147, 147, 149, 149, 155, 155, 160, 160, 165, 165, 166, 166, 169, 169, 178, 178, 182, 182, 191, 191, 197, 197, 197, 197, 198, 198, 202, 202, 205, 205, 213, 213, 213, 213, 221, 221, 223, 223, 235, 235, 254, 254, 442, 442, 444, 444, 445, 445, 447, 447, 469, 469, 470, 470, 486, 486, 488, 488, 590, 590, 593, 593, 598, 598, 601, 601, 603, 603, 609, 609, 614, 614, 616, 616, 638, 638, 647, 647, 648, 648, 652, 652, 983, 983, 983, 983, 984, 984, 985, 985, 1085, 1085, 1090, 1090, 1094, 1094, 1098, 1098, 1105, 1105, 1106, 1106, 1113, 1113, 1115, 1115, 1123, 1123, 1146, 1146, 1154, 1154, 1196, 1196], "q = (1/2, 0, 1/2)": [48, 48, 50, 50, 55, 55, 59, 59, 60, 60, 60, 60, 64, 64, 66, 66, 74, 74, 81, 81, 81, 81, 83, 83, 108, 108, 109, 109, 124, 124, 128, 128, 148, 148, 148, 148, 168, 168, 168, 168, 168, 168, 170, 170, 180, 180, 181, 181, 187, 187, 188, 188, 201, 201, 204, 204, 210, 210, 210, 210, 213, 213, 215, 215, 230, 230, 231, 231, 239, 239, 239, 239, 434, 434, 435, 435, 450, 450, 450, 450, 474, 474, 475, 475, 487, 487, 488, 488, 590, 590, 590, 590, 598, 598, 598, 598, 603, 603, 604, 604, 619, 619, 620, 620, 641, 641, 643, 643, 647, 647, 648, 648, 983, 983, 983, 983, 984, 984, 984, 984, 1082, 1082, 1087, 1087, 1093, 1093, 1100, 1100, 1103, 1103, 1105, 1105, 1108, 1108, 1109, 1109, 1130, 1130, 1143, 1143, 1184, 1184, 1201, 1201], "q = (0, 0, 1/2)": [48, 48, 55, 55, 55, 55, 58, 58, 59, 59, 61, 61, 63, 63, 71, 71, 75, 75, 78, 78, 82, 82, 92, 92, 97, 97, 124, 124, 130, 130, 134, 134, 139, 139, 143, 143, 159, 159, 159, 159, 162, 162, 176, 176, 176, 176, 184, 184, 188, 188, 190, 190, 200, 200, 202, 202, 208, 208, 210, 210, 217, 217, 221, 221, 226, 226, 228, 228, 241, 241, 241, 241, 431, 431, 438, 438, 447, 447, 458, 458, 471, 471, 472, 472, 486, 486, 490, 490, 588, 588, 595, 595, 597, 597, 599, 599, 602, 602, 605, 605, 615, 615, 623, 623, 640, 640, 645, 645, 646, 646, 648, 648, 982, 982, 983, 983, 983, 983, 984, 984, 1079, 1079, 1087, 1087, 1087, 1087, 1094, 1094, 1102, 1102, 1110, 1110, 1114, 1114, 1125, 1125, 1126, 1126, 1144, 1144, 1174, 1174, 1204, 1204], "q = (1/2, 1/2, 1/2)": [50, 50, 50, 50, 53, 53, 58, 58, 60, 60, 61, 61, 64, 64, 64, 64, 78, 78, 80, 80, 81, 81, 82, 82, 108, 108, 109, 109, 125, 125, 127, 127, 147, 147, 148, 148, 167, 167, 168, 168, 168, 168, 170, 170, 180, 180, 181, 181, 188, 188, 188, 188, 202, 202, 203, 203, 210, 210, 210, 210, 213, 213, 215, 215, 230, 230, 232, 232, 238, 238, 239, 239, 434, 434, 435, 435, 450, 450, 450, 450, 474, 474, 475, 475, 486, 486, 488, 488, 590, 590, 590, 590, 597, 597, 600, 600, 603, 603, 604, 604, 619, 619, 620, 620, 640, 640, 644, 644, 646, 646, 648, 648, 983, 983, 983, 983, 984, 984, 984, 984, 1082, 1082, 1085, 1085, 1097, 1097, 1099, 1099, 1103, 1103, 1105, 1105, 1107, 1107, 1109, 1109, 1132, 1132, 1139, 1139, 1189, 1189, 1197, 1197], "q = (0, 1/2, 1/2)": [51, 51, 52, 52, 56, 56, 57, 57, 58, 58, 63, 63, 64, 64, 71, 71, 76, 76, 79, 79, 82, 82, 92, 92, 97, 97, 124, 124, 130, 130, 134, 134, 140, 140, 142, 142, 159, 159, 159, 159, 162, 162, 176, 176, 176, 176, 184, 184, 188, 188, 190, 190, 201, 201, 202, 202, 208, 208, 210, 210, 217, 217, 221, 221, 226, 226, 228, 228, 241, 241, 241, 241, 431, 431, 438, 438, 447, 447, 458, 458, 471, 471, 472, 472, 486, 486, 490, 490, 588, 588, 595, 595, 596, 596, 600, 600, 601, 601, 605, 605, 615, 615, 623, 623, 640, 640, 645, 645, 646, 646, 648, 648, 982, 982, 983, 983, 983, 983, 984, 984, 1080, 1080, 1084, 1084, 1089, 1089, 1092, 1092, 1105, 1105, 1106, 1106, 1116, 1116, 1124, 1124, 1129, 1129, 1140, 1140, 1178, 1178, 1202, 1202]}, "dispersion_cm-1": {"(ζ, 0, 0)": {"ζ = 0": [0, 0, 0, 29, 35, 35, 36, 51, 54, 54, 54, 55, 61, 65, 65, 67, 68, "…", 1140, 1151, 1177, 1195, 1198], "ζ = 1/4*": [17, 22, 30, 30, 38, 40, 42, 45, 51, 54, 54, 56, 59, 62, 65, "…", 1141, 1150, 1173, 1195, 1198], "ζ = 1/2": [33, 33, 39, 39, 40, 40, 42, 42, 51, 51, 54, 54, 59, 59, 62, 62, 68, 68, 72, 72, 73, 73, 76, 76, 108, 108, 112, 112, 143, 143, "…", 1115, 1115, 1123, 1123, 1146, 1146, 1154, 1154, 1196, 1196]}, "(0, ζ, 0)": {"ζ = 0": [0, 0, 0, 29, 35, 35, 36, 51, 54, 54, 54, 55, 61, 65, 65, 66, 67, "…", 1140, 1153, 1153, 1177, 1198], "ζ = 1/4*": [11, 11, 16, 30, 31, 31, 36, 45, 54, 54, 56, 57, 60, 62, 63, 65, "…", 1137, 1153, 1153, 1181, 1196], "ζ = 1/2": [22, 22, 22, 22, 32, 32, 34, 34, 54, 54, 60, 60, 60, 60, 62, 62, 71, 71, 76, 76, 81, 81, 82, 82, 88, 88, 123, 123, 136, 136, "…", 1114, 1114, 1116, 1116, 1132, 1132, 1153, 1153, 1189, 1189]}, "(0, 0, ζ)": {"ζ = 0": [0, 0, 0, 29, 35, 35, 36, 51, 54, 54, 54, 55, 61, 65, 66, 67, 67, "…", 1140, 1153, 1174, 1198, 1211], "ζ = 1/4*": [30, 39, 39, 40, 47, 49, 55, 56, 56, 57, 59, 61, 62, 65, 68, "…", 1153, 1154, 1172, 1190, 1211], "ζ = 1/2": [48, 48, 55, 55, 55, 55, 58, 58, 59, 59, 61, 61, 63, 63, 71, 71, 75, 75, 78, 78, 82, 82, 92, 92, 97, 97, 124, 124, 130, 130, "…", 1125, 1125, 1126, 1126, 1144, 1144, 1174, 1174, 1204, 1204]}}, "density_of_states": {"bin_width_cm-1": 100, "percent_of_modes": [17, 20, 12, 0, 11, 5, 12, 0, 0, 6, 5, 11, 0]}, "mean_frequency_cm-1": 466, "mean_frequency_by_element_cm-1": {"Cs": 61, "Pr": 130, "S": 681, "O": 505}, "debye_temperature_of_the_mean_frequency_K": 894, "widest_gap_cm-1": 326, "branch_groups": [{"branches": 72, "range_cm-1": [0, 274], "kinetic_energy_percent": {"O": 55, "Cs": 17, "Pr": 17, "S": 11}}, {"branches": 8, "range_cm-1": [431, 458], "kinetic_energy_percent": {"O": 99}}, {"branches": 8, "range_cm-1": [467, 495], "kinetic_energy_percent": {"O": 99}}, {"branches": 16, "range_cm-1": [588, 623], "kinetic_energy_percent": {"O": 79, "S": 21}}, {"branches": 8, "range_cm-1": [637, 655], "kinetic_energy_percent": {"O": 80, "S": 20}}, {"branches": 8, "range_cm-1": [981, 986], "kinetic_energy_percent": {"O": 100}}, {"branches": 24, "range_cm-1": [1078, 1211], "kinetic_energy_percent": {"O": 55, "S": 45}}], "zero_point_energy_meV_per_atom": 86.7, "vibrational_free_energy_meV_per_atom": {"50 K": 86, "100 K": 83, "200 K": 71, "298 K": 53, "600 K": -37, "1000 K": -208}, "vibrational_entropy_J_per_K_mol_atoms": {"50 K": 2.9, "100 K": 7.6, "200 K": 15.4, "298 K": 21.4, "600 K": 34.9, "1000 K": 46.5}, "isochoric_heat_capacity_J_per_K_mol_atoms": {"50 K": 4.7, "100 K": 8.9, "200 K": 13.6, "298 K": 16.7, "600 K": 21.6, "1000 K": 23.5}, "isochoric_specific_heat_at_298_K_J_per_g_K": 0.43, "mean_on_site_force_constant_N_per_m": {"Cs": 32, "Pr": 200, "S": 1228, "O": 356}, "rms_displacement_along_one_axis_at_298_K_Å": {"Cs": 0.137, "Pr": 0.104, "S": 0.1, "O": 0.124}, "rms_displacement_along_one_axis_at_0_K_Å": {"Cs": 0.048, "Pr": 0.038, "S": 0.044, "O": 0.064}, "rms_displacement_by_axis_at_298_K_Å": {"Cs": {"a": 0.137, "b": 0.133, "c": 0.141}, "Pr": {"a": 0.119, "b": 0.106, "c": 0.086}, "S": {"a": 0.096, "b": 0.114, "c": 0.089}, "O": {"a": 0.124, "b": 0.133, "c": 0.114}}}, "structure": {"cell": {"a": 9.636, "b": 14.142, "c": 5.493}, "sites": [["Cs", "4d", 0.0771, 0.25, 0.25], ["Pr", "4c", 0.25, 0, 0.6768], ["S", "8e", 0.0856, 0.5851, 0.2629], ["O", "8e", 0.0619, 0.1138, 0.776], ["O", "8e", 0.0956, 0.0166, 0.3033], ["O", "8e", 0.1523, 0.6025, 0.5008], ["O", "8e", 0.1576, 0.6387, 0.0672]], "relaxed_in": "r²SCAN", "starting_structure": "a measured one from the Crystallography Open Database"}, "ground_state": {"method": "r²SCAN", "program": "our DFT code", "energy_above_hull_meV_per_atom": 0, "magnetic_order_without_4f_moments": "none"}, "notes_on_the_results": {"notes": ["The zone's boundary is listed only where a wave doubles the cell. The softest mode there has 33% of its kinetic energy on Pr, 29% on O, 24% on Cs and 15% on S, and moves the atoms mostly along a."]}, "run_times": {"this_property": ["Our DFT code, r²SCAN single point, 167 runs: from 21 s (48 atoms, 32 k-points) to 3.2 min (96 atoms, 16 k-points) on 16 vCPUs, summing to 2.5 h.", "Our DFT code, r²SCAN DFPT permittivity and Born charges with their ground state (48 atoms, 16 k-points): 5.6 min on 16 vCPUs (AMD EPYC).", "phonopy, phonon spectrum and thermal properties from given force constants (48 atoms): 12 s on 4 vCPUs (AMD EPYC).", "phonopy, phonon density of states from given force constants (48 atoms): 5 s on 4 vCPUs (AMD EPYC).", "phonopy, phonon dispersion from given force constants (48 atoms): 3 s on 4 vCPUs (AMD EPYC).", "Together these used 41 vCPU-hours."]}}